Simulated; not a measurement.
{"subject": "Segregation of Al in place of Mo to the coincidence interface of tetragonal MoSi2(110) with Ti(0001)", "series": ["Guests in place of Mo at the coincidence interface of tetragonal MoSi2(110) with Ti(0001), in which the guest changes", "Al in place of Mo at the interfaces of MoSi2 (C11b), in which the other material or the faces that meet changes"], "method": "Plane-wave PAW r²SCAN, at a cutoff of 450 eV, with no spin–orbit coupling, zero-point energy or entropy. The periodic cell has 108 sites and one guest for every 0.71 nm² of the interface, 9.0 Å from its images. Its size is fixed, and its second interface, whose atoms are held, is 13.5 Å away across the MoSi2. The learned potential PET-MAD proposed forms at the interface from 36 starts. r²SCAN relaxed 4 of those forms, mostly the likeliest to be lowest. The perfect crystal, in a cell of 81 sites, was searched likewise. Throughout, the perfect crystal included, the guest replaces one Mo atom. It may prefer another sort of site, which isn't compared here. A guest beside a vacancy wasn't tried, and a large one may lie lower there. Nor was it tried on the sites of the Ti or inside that, where it may lie lower. Relaxations ran to 0.015 eV/Å, looser than the program's default, on 6 k-points with a Gaussian smearing of 0.25 eV. Each energy is a single point on 35 k-points, at a smearing of 0.15 eV, with a search for lower electronic states, extrapolated to no smearing. In those the program solves a few k-points and interpolates to the rest, which isn't its default, and the search's trials take a coarser mesh. The other cells' meshes are about as dense. The other methods are such single points on r²SCAN's lowest structures, scaled to their own volume of MoSi2: PBEsol (330 eV, lengths × 0.9978) and RPBE (330 eV, lengths × 1.0101). Neighbours are an element's atoms up to 1.25 times as far as its nearest. A Bader charge is left out where the program warned that the basins are ill-defined. A segregation energy is a form's energy less that of the guest's lowest form in the perfect crystal, so a negative one means that the interface binds it. The perfect crystal's lowest form was also relaxed in r²SCAN in a cell of 432 sites. That changes its lowest energy by -0.36 eV in r²SCAN, -0.29 eV in PBEsol and -0.29 eV in RPBE, and the segregation energies count from there. Whether the guest would dissolve or precipitate isn't tested.", "known_errors": "In our tests on 6 cases at interfaces, twice the area moved the lowest segregation energy by 0.04 eV on average (8% of the mean size, and at most 0.11 eV), and the change in the work of separation by 0.07 eV on average (8% of the mean size, and at most 0.18 eV). Harder searches on other potentials found a form over 0.05 eV lower, in the bulk or at the interface, in none of 20 random cases, and on the faces in 4 of 20. None of those tests had a compound wire or SiO2. In MoSi2 and WSi2 a defect's energy can converge slowly with the cell's size. So a weak binding's sign may differ at a lower coverage. ", "lab_check": "Too few measurements could be compared to pass or fail our segregation energies at interfaces. Against the only one, a loosely measured enthalpy at Al's interface with Al₂O₃, r²SCAN bound the guest too weakly, by 57% of the measured size.", "clean_interface": {"method": "r²SCAN", "surface_cells_of_wire_and_partner": [4, 9], "angle_between_their_shortest_lattice_vectors_deg": 0.1, "wire_strain_percent": 0, "partner_principal_strains_percent": [2.8, 2.5], "wire_thickness_A": 13.5, "partner_thickness_A": 9.2, "wire_atoms_in_a_full_layer": 12, "wire_atoms_added_at_the_interface": 0, "wires_outer_layers": [{"atoms": 12, "spacing_from_the_partners_first_layer_A": 2.31}], "pairs_across_the_interface": {"Mo-Ti": {"shortest_A": 2.55, "within_3.77_A": {"pairs_per_nm2": 26.8, "mean_A": 3.3}}, "Si-Ti": {"shortest_A": 2.43, "within_3.25_A": {"pairs_per_nm2": 24.0, "mean_A": 2.73}}}, "work_of_separation_J_m2": 3.98, "work_of_parting_one_layer_within_the_wire_J_m2": 3.75, "found_by": "learned potentials' searches over translations and the number of the wire's formula units, with the lowest forms relaxed in r²SCAN. The orientation and termination were chosen, and the interface was kept sharp."}, "in_the_perfect_crystal": [{"form": "in place of Mo", "r²SCAN": {"site_without_the_guest": {"neighbours": "10 Si at a mean 2.60 Å and 4 Mo at a mean 3.20 Å", "Voronoi_volume_A3": 13.3}, "guest_to_neighbours_A": {"Si": [2.63, 2.63, 2.67, 2.67, 2.67, 2.67, 2.67, 2.67, 2.67, 2.67], "Mo": [3.2, 3.2, 3.2, 3.2]}, "guest_Voronoi_volume_A3": 14.1, "largest_move_of_the_host_A": 0.07, "guest_Bader_charge_e": 2.08, "guest_Hirshfeld_moment_muB": 0.0}, "PBEsol": {"guest_Hirshfeld_moment_muB": 0.0}, "RPBE": {"guest_Hirshfeld_moment_muB": 0.0}}], "at_the_interface": [{"form": "in place of Mo, 1.1 Å from the plane (the roomiest site)", "such_places_per_nm2": 1.41, "r²SCAN": {"site_without_the_guest": {"neighbours": "1 Ti at a mean 2.55 Å, 8 Si at a mean 2.65 Å and 2 Mo at a mean 3.22 Å", "Voronoi_volume_A3": 14.7}, "guest_off_that_site_A": 0.46, "guest_to_neighbours_A": {"Si": [2.42, 2.43, 2.8, 2.8, 2.82, 2.82, 2.91, 2.92], "Ti": [2.56], "Mo": [2.88, 2.88]}, "guest_Voronoi_volume_A3": 14.8, "largest_move_of_the_host_A": 0.45, "guest_Hirshfeld_moment_muB": 0.0, "segregation_energy_eV": -2.53}, "PBEsol": {"guest_Hirshfeld_moment_muB": 0.0}, "RPBE": {"guest_Hirshfeld_moment_muB": 0.0}}, {"form": "in place of Mo, 1.2 Å from the plane", "such_places_per_nm2": 2.82, "r²SCAN": {"site_without_the_guest": {"neighbours": "8 Si at a mean 2.59 Å, 4 Ti at a mean 3.13 Å and 2 Mo at a mean 3.19 Å", "Voronoi_volume_A3": 14.0}, "guest_to_neighbours_A": {"Si": [2.63, 2.63, 2.66, 2.66, 2.68, 2.7, 2.76, 2.78], "Ti": [2.77, 2.79, 3.32, 3.45], "Mo": [3.21, 3.23]}, "guest_Voronoi_volume_A3": 15.0, "largest_move_of_the_host_A": 0.15, "guest_Hirshfeld_moment_muB": 0.0, "segregation_energy_eV": -1.73}}, {"form": "in place of Mo, 1.2 Å from the plane", "such_places_per_nm2": 1.41, "r²SCAN": {"site_without_the_guest": {"neighbours": "8 Si at a mean 2.58 Å, 4 Ti at a mean 3.15 Å and 2 Mo at a mean 3.13 Å", "Voronoi_volume_A3": 14.0}, "guest_to_neighbours_A": {"Si": [2.63, 2.63, 2.64, 2.64, 2.67, 2.71, 2.71, 2.72], "Ti": [2.84, 2.84, 3.17, 3.43], "Mo": [3.18, 3.18]}, "guest_Voronoi_volume_A3": 14.9, "largest_move_of_the_host_A": 0.17, "guest_Hirshfeld_moment_muB": 0.0, "segregation_energy_eV": -1.31}}, {"form": "in place of Mo, 3.5 Å from the plane (the tightest site)", "such_places_per_nm2": 1.41, "r²SCAN": {"site_without_the_guest": {"neighbours": "10 Si at a mean 2.60 Å and 4 Mo at a mean 3.19 Å", "Voronoi_volume_A3": 13.1}, "guest_to_neighbours_A": {"Si": [2.47, 2.58, 2.58, 2.63, 2.63, 2.64, 2.72, 2.73, 2.76, 2.85], "Mo": [3.1, 3.11, 3.18, 3.18]}, "guest_Voronoi_volume_A3": 13.8, "largest_move_of_the_host_A": 0.17, "guest_Bader_charge_e": 2.06, "guest_Hirshfeld_moment_muB": 0.0, "segregation_energy_eV": -0.57}}], "lowest_form": {"segregation_energy_eV": {"r²SCAN": -2.53, "PBEsol": -2.4, "RPBE": -2.26}, "agreement": "The methods agree on the sign. In r²SCAN, PBEsol and RPBE the interface binds the guest. They span 0.27 eV, or 11% of the largest."}, "cohesion": {"method": "The cell is parted between its two materials by 13 Å of vacuum, with a dipole correction, and relaxed. The change in the work of separation is the guest's energy on the faces less that in its lowest form at the interface (Rice and Wang's measure), so a positive one strengthens it and a negative one embrittles it. This is ideal brittle parting, with no plasticity, and it matters only as far as the guest gathers there. r²SCAN relaxed 3 of the potential's forms on the faces. The two materials stay joined at the cell's second interface.", "lab_check": "This sort missed its lab check, of the sign of a guest's effect on adhesion. With the guest in the lowest form that counted on either face, r²SCAN (in some cases r²SCAN+rVV10) had the right sign in 12 of 13 cases where it lowers a measured adhesion, and in 6 of 11 where it raises one (3 of 11 before we found values on oxides' faces unsound, and stopped counting them). With the guest kept on the wire's face those were 9 of 13 and 9 of 11. Most of the measurements are loose, and a bare face can be far more reactive than a real one.", "doubts": ["Some of these results are doubtful; see the notes after them."], "with_the_guest_on_the_face_of_the_wire": {"form": "in place of Mo, in the outermost plane of the face of MoSi2", "r²SCAN": {"site_without_the_guest": {"neighbours": "8 Si at a mean 2.59 Å and 2 Mo at a mean 3.15 Å"}, "guest_to_neighbours_A": {"Si": [2.59, 2.59, 2.68, 2.69, 2.72, 2.72, 2.72, 2.72], "Mo": [3.08, 3.09]}, "largest_move_of_the_host_A": 0.13, "guest_Bader_charge_e": 1.52, "guest_Hirshfeld_moment_muB": 0.0, "change_in_work_function_eV": 0.2, "segregation_energy_eV": -3.17}, "PBEsol": {"guest_Hirshfeld_moment_muB": 0.0}, "RPBE": {"guest_Hirshfeld_moment_muB": 0.0}, "change_in_work_of_separation_eV_per_guest": {"r²SCAN": -0.64, "PBEsol": -0.69, "RPBE": -0.64}, "at_this_coverage": {"r²SCAN": {"J_m2": -0.14, "percent_of_the_clean_work": -3.6}}, "agreement": "The methods agree on the sign. In r²SCAN, PBEsol and RPBE it lowers the work of separation of the interface. They span 0.05 eV, or 7% of the largest."}, "with_the_guest_on_the_face_of_the_other_material": {"form": "1.8 Å beyond the outermost plane of the face of Ti, with one Mo site left empty on the other face", "r²SCAN": {"site_without_the_guest": {"neighbours": "8 Si at a mean 2.59 Å and 2 Mo at a mean 3.15 Å"}, "guest_to_neighbours_A": {"Ti": [2.45, 2.93, 2.99]}, "largest_move_of_the_host_A": 0.5, "guest_Hirshfeld_moment_muB": 0.22, "change_in_work_function_eV": 0.17, "segregation_energy_eV": -2.03}, "PBEsol": {"guest_Hirshfeld_moment_muB": 0.0}, "RPBE": {"guest_Hirshfeld_moment_muB": 0.05}, "change_in_work_of_separation_eV_per_guest": {"r²SCAN": 0.5, "PBEsol": 0.53, "RPBE": 0.51}, "at_this_coverage": {"r²SCAN": {"J_m2": 0.11, "percent_of_the_clean_work": 2.8}}, "agreement": "The methods agree on the sign. In r²SCAN, PBEsol and RPBE it raises the work of this parting, which isn't the easiest. They span 0.03 eV, or 6% of the largest."}, "notes_on_the_results": {"doubts": ["In r²SCAN, PBEsol and RPBE, on the faces, the cell without the guest is magnetic, and the guest can change its moments.", "The clean MoSi2 parts more easily within itself, so this isn't where the joint would break, and its own atoms may also gain by staying on the other face."]}}, "structure": {"about": "The lowest form at the interface, relaxed in r²SCAN, in Å, from the guest outwards. The interface is normal to z.", "cell": [[9.035, 0.0, 0.0], [4.496, 7.837, 0.0], [-0.394, -0.228, 22.774]], "atoms": "Al 0.00 0.00 0.00; Si -1.16 -0.68 -2.02; Si 1.17 0.68 -2.02; Ti 0.05 0.03 2.56; Si -2.33 1.40 0.69; Si 0.06 -2.72 0.69; Si -0.03 2.73 0.70; Si 2.36 -1.39 0.70; Mo -1.11 1.92 -1.83; Mo 1.12 -1.92 -1.83; Si -2.44 -1.41 0.73; Si 2.44 1.41 0.78; Si -3.38 0.65 -1.81; Si -1.12 -3.26 -1.81; Si 1.13 3.26 -1.81; Si 3.39 -0.64 -1.81; Ti -2.97 0.01 2.85; Ti -1.47 -2.59 2.85; Mo 0.01 0.00 -4.14; Ti -1.48 2.60 2.88; Ti 1.52 -2.58 2.88; Ti 1.46 2.62 2.88; Ti 3.00 -0.04 2.88; Mo -3.35 -1.94 -1.88; Mo 3.36 1.94 -1.88; Mo -4.51 0.01 0.38; Mo -2.23 -3.92 0.38; Si -2.25 1.31 -4.12; Si 0.02 -2.61 -4.12; Si -0.01 2.61 -4.12; Si 2.26 -1.31 -4.12; Si -2.27 -1.32 -4.17; Si 2.29 1.32 -4.18; Si -4.54 -2.63 0.12; Si 4.55 2.63 0.12; Ti -0.03 1.61 5.02; Ti 1.38 -0.84 5.02; Ti -1.43 -0.83 5.03; Ti -4.43 -2.57 2.57; Ti 4.52 2.61 2.58; Mo 2.25 3.92 -4.12; Mo 4.52 0.00 -4.12; Ti 3.10 1.79 4.97; Ti -3.09 1.79 5.01; Ti 0.01 -3.58 5.01; Si -1.10 -0.64 -6.40; Si 1.14 0.65 -6.41; Si -4.49 -2.60 -4.11; Si 4.50 2.60 -4.13; Mo -1.13 1.96 -6.37; Mo 1.14 -1.96 -6.37; Ti -4.48 -0.98 5.01; Ti -3.08 -3.41 5.01; Si -5.67 -3.28 -1.91; Si 5.68 3.28 -1.91; Si 1.14 3.27 -6.41; Si -3.40 0.65 -6.41; Si 3.41 -0.64 -6.41; Si -1.12 -3.28 -6.41; Ti -0.04 -0.03 7.36; Mo -3.38 -1.96 -6.37; Mo 3.39 1.96 -6.40; Ti 1.48 2.62 7.20; Ti 3.01 -0.03 7.20; Mo -6.76 -3.92 0.34; Ti -2.97 -0.01 7.32; Ti -1.48 -2.57 7.32; Ti -1.51 2.68 7.33; Ti 1.57 -2.65 7.33; Ti -5.91 -3.43 5.02; Mo 0.03 0.01 -8.61; Mo 6.77 3.92 -4.11; Ti 4.55 2.63 7.26; Si -2.28 -1.32 -8.59; Ti -4.56 -2.65 7.33; Si 0.00 2.61 -8.67; Si 2.27 -1.30 -8.67; Si -2.26 1.31 -8.67; Si 0.01 -2.62 -8.67; Si 5.64 3.26 -6.39; Si -5.65 -3.27 -6.38; Si 2.28 1.31 -8.75; Ti 0.05 1.76 9.55; Ti 1.55 -0.83 9.55; Mo 2.26 3.92 -8.66; Mo 4.52 0.00 -8.66; Ti -1.53 -0.89 9.71; Ti 3.00 1.73 9.26; Si -4.47 -2.60 -8.59; Si 4.50 2.60 -8.75; Ti -3.07 1.75 9.56; Ti 0.00 -3.54 9.56; Ti -4.57 -0.86 9.50; Ti -3.01 -3.54 9.50; Si -1.14 -0.66 -10.62; Mo -1.13 1.95 -10.85; Mo 1.13 -1.96 -10.85; Si 1.07 0.62 -11.02; Mo -3.37 -1.96 -10.83; Si -3.35 0.60 -11.04; Si -1.14 -3.21 -11.04; Si 1.07 3.32 -11.05; Si 3.42 -0.73 -11.05; Mo 6.75 3.90 -8.61; Mo 3.39 1.96 -10.96; Ti -6.02 -3.49 9.72; Si -5.61 -3.25 -10.62; Si 5.71 3.30 -11.02"}, "run_times": ["relaxations with the learned potential PET-MAD, which propose the guest's sites, 3 runs (81 to 108 atoms): 62 to 199 s each on 16 vCPUs (AMD EPYC).", "r²SCAN relaxation, 9 runs (81 to 108 atoms): 60 to 704 s each on 8 vCPUs (AMD EPYC, Intel Xeon).", "r²SCAN single point, with a search for lower electronic states, in the DFT code, 9 runs (81 to 108 atoms): 231 to 1,043 s each on 8 vCPUs (AMD EPYC, Intel Xeon).", "PBEsol stresses of the perfect crystal, for its lattice, in the DFT code (3 atoms): 20 s on 16 vCPUs (AMD EPYC).", "PBEsol single point, with a search for lower electronic states, in the DFT code, 6 runs (81 to 108 atoms): 78 to 403 s each on 8 vCPUs (AMD EPYC, Intel Xeon).", "RPBE stresses of the perfect crystal, for its lattice, in the DFT code (3 atoms): 19 s on 16 vCPUs (AMD EPYC).", "RPBE single point, with a search for lower electronic states, in the DFT code, 6 runs (81 to 108 atoms): 99 to 462 s each on 8 vCPUs (AMD EPYC, Intel Xeon).", "r²SCAN relaxation, in which at least one calculation stopped for want of memory, 7 runs: 247 to 1,246 s each on 8 vCPUs (AMD EPYC, Intel Xeon).", "r²SCAN relaxation (108 atoms): 30 s on one H200.", "r²SCAN relaxation, 2 runs (108 atoms): 697 to 1,730 s each on 16 vCPUs (Intel Xeon, Intel Xeon 6975P-C).", "r²SCAN relaxation, 5 runs (108 to 432 atoms): 21 to 46 s each on one H100.", "r²SCAN single point, with a search for lower electronic states, in the DFT code (108 atoms): 89 s on one H200.", "r²SCAN single point, with a search for lower electronic states, in the DFT code, 4 runs (108 to 432 atoms): 69 to 111 s each on one H100.", "PBEsol single point, with a search for lower electronic states, in the DFT code, 4 runs (108 to 432 atoms): 27 to 50 s each on one H100.", "PBEsol single point, with a search for lower electronic states, in the DFT code (108 atoms): 39 s on one H200.", "RPBE single point, with a search for lower electronic states, in the DFT code, 4 runs (108 to 432 atoms): 30 to 54 s each on one H100.", "RPBE single point, with a search for lower electronic states, in the DFT code (108 atoms): 40 s on one H200.", "rev-vdW-DF2 stresses of the perfect crystal, for its lattice, in the DFT code (3 atoms): 36 s on 16 vCPUs (Intel Xeon).", "rev-vdW-DF2 single point, with a search for lower electronic states, in the DFT code, 2 runs (81 atoms): 112 to 273 s each on 8 vCPUs (AMD EPYC, Intel Xeon).", "rev-vdW-DF2 single point, with a search for lower electronic states, in the DFT code, 2 runs (432 atoms): 34 to 42 s each on one H100."]}